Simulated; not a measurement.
{"title": "A matched pair for the selective deposition of Mo: Mo(MeCp)(CO)₂(NO), with no inhibitor, on Mo(110) and on ZrO₂", "precursor": "Mo(MeCp)(CO)₂(NO) [dicarbonyl(methylcyclopentadienyl)(nitrosyl)molybdenum]", "co-reactant": "H₂ [hydrogen]", "series": ["Selective deposition: each precursor, with no inhibitor, on two surfaces. The first is bare Mo(110), and the second is hydroxylated monoclinic ZrO₂(-111), with 4.5 bridging OH per nm²", "Selective deposition: Mo(MeCp)(CO)₂(NO) [dicarbonyl(methylcyclopentadienyl)(nitrosyl)molybdenum], with no inhibitor, on two surfaces. The first is bare Mo(110), and the second is each member in turn"], "method": "Plane-wave PAW DFT, on periodic slabs. Learned potentials quenched any glass and proposed the poses and paths, and r²SCAN+rVV10 refined the lowest, so it gives the structures, bond lengths and charges. The other functionals' energies are single points on those structures, with hybrids only where the slab has a gap. A lower pose or path may exist, and only a few sorts of first reaction were searched.", "known_errors": "Such calculations failed our test of whether they predict a measured selectivity. A kinetic rule, which we fixed beforehand, turned their energies into a call of growth on one surface, on the other, or with no selectivity. It was right for 22 of 50 published cases (44%), where always saying “no selectivity” is right for 25. Of the 25 selective cases it got 6 and had 3 backwards, and it called 9 of the other 25 selective. Where all the functionals agreed it was right for 19 of 38. On 24 further cases it got 11, as does that same guess. This tests the slabs, the energies and that rule together, and says nothing of any one energy's accuracy. The simpler comparisons of rates that are given here weren't tested themselves, and neither they nor the methods' agreement should be read as a forecast of whether or where a film grows. Each surface is one small, ideal patch, which is taken to stay as it is. A rate is that of the most reactive site that was found, however scarce, so a face with few such sites can seem as reactive as one with many. Steps, grain boundaries, dirt, later reactions, the precursor's decomposition in the gas and the growth of nuclei are left out, so a ratio of first steps' rates isn't a film's selectivity. This method's transition states missed our check against measurements: r²SCAN+rVV10 put 18 of 19, mostly of small molecules on silicon and metals, lower against the gas than experiments do, and was off by 0.38 eV on average (76% of their mean size, or 3.7 decades in a rate at 250 °C), and rev-vdW-DF2 by 0.30 eV (59%). A second check judged r²SCAN+rVV10's mean errors by pass marks that we fixed beforehand. Its measurements are mostly of small molecules, and its desorptions mostly of weakly bound ones, near 200 K. The 55 free-energy barriers to desorption from metals were 22% off, mostly too high, which passes, but is no better than guessing one value for all (rev-vdW-DF2 was 30% off, mostly too low, and misses). Without Au and Ag r²SCAN+rVV10's error is 32%, which would miss. The 31 on bare oxides and graphite were 18% off, which passes (rev-vdW-DF2 was 29% off, and misses). The 20 prefactors of desorption were 1.5 decades off, mostly too high, which only just passes, but is no better than guessing one value for all. The 16 free-energy barriers to a first reaction on metals were 26% off, mostly too low, which misses (rev-vdW-DF2 was 26% off, mostly too low, and misses). The 14 free-energy barriers to a layer's decomposition on metals were 51% off, mostly too high, which misses, and is no better than guessing one value for all (rev-vdW-DF2 was 50% off, and misses). The worst was four times too high, in a perfect layer that left its fragments no free site, and 3 more layers gave no value. The 10 chances that a precursor reacts at a collision were 4.2 decades off, too high in 8, which misses, and is no better than guessing one value for all (rev-vdW-DF2 was 4.0 decades off, too high in 8, and misses). About half of those references are our estimates from the dose that saturates a face, whereas the calculation is for its best site. The 12 chances that H₂ or CH₄ reacts at a collision with a metal were 1.6 decades off, too high in 12, which passes (rev-vdW-DF2 was 1.0 decades off, too high in 10, and passes). The 43 full layers' densities were 27% off, which misses. On metals the outcome was right for 42 of 43 molecules that react on heating, and 18 of 27 that leave whole, which misses. Another 5 of its slowest cases hadn't ended. No rate was checked for a precursor of Mo, Ru or Hf, on a native oxide, or for any precursor on a layer.", "definitions": "Energies are electronic ones, in eV, with no zero-point term. A binding energy, a top and a reaction energy count from the surface and the molecule apart, and are negative where they lie lower. A reaction's top is its highest saddle, or what stands in for one, and its products may lie higher still. Its barrier is that top above the whole molecule's bound state, as it's given. No barrier was searched between that state and the gas or a path's start, so the desorption barrier is taken as the binding's size. A reaction's values are those of the site where its path was followed, and its product may lie lower at another. A table of the fastest reaction's rates takes each method's own fastest at each temperature. A star marks what is bound to the surface, and ·H a molecule or ligand that has taken up a hydrogen.", "rates": {"about": "Rates are by transition-state theory, from each named method's energies on r²SCAN+rVV10's structures, with a value for each temperature. The spread is the range of the methods' logarithms. rev-vdW-DF2 and optB88-vdW are close kin, so their agreement shows little. Gases are ideal, with their translation, rigid rotation, symmetry number and spin. Calculated vibrations are r²SCAN+rVV10's harmonic ones, of the whole molecule and of the surface's light atoms that it engages. A small imaginary one counts as real, and any under 50 cm⁻¹ is raised to that. Estimated vibrations come from a rule of ours, which turns a gas's rigid motions into soft vibrations and is fitted to calculated ones, so their prefactors are only typical ones. On 919 calculated states, most of them outside that fit, it misses the free energy's thermal part by 12% on average (about 13-fold in a rate at 280 °C), and by far more with bulky ligands, so it's shifted to match a like calculated state where there is one. Every site is taken to cover 0.2 nm², to match the calculated one, to ignore its neighbours and to trap each molecule that strikes it while it's empty. Desorption follows from that by detailed balance. “At once” marks a constant over kT/h, about 10¹³ s⁻¹, where this theory fails and no spread is given. A reaction's rate is how fast an unreacted site is converted for good, if that were its only reaction. A product can fall back until its by-product leaves, or until a further step uses it up, which is assumed to take a second. Only the time that a site spends unreacted is counted, so a rate can exceed that step's. An H atom that splits off an arriving molecule on a metal is assumed not to return. The rate includes the wait for a molecule, so it can't exceed the collisions, and methods that all reach that limit may still differ on the barrier. Tunnelling, other conformers and a weakly bound molecule's free gliding are left out, so the spread isn't the whole error. These are single steps on an ideal face, and not rates of growth.", "celsius": [150, 250, 350], "pressures_Pa": {"precursor": 10, "co-reactant": 100}}, "surfaces": {"Mo(110)": {"is": "bare Mo(110)", "work_function_eV": {"r²SCAN+rVV10": 4.74}}, "ZrO₂": {"is": "hydroxylated monoclinic ZrO₂(-111), with 4.5 bridging OH per nm²", "note": "Every OH bridges two Zr, whereas half of those on the like face of HfO₂ are terminal, so the two differ in their sites as well as their cation.", "slab's_band_edges_from_the_vacuum_eV": {"r²SCAN+rVV10": {"highest_filled": -6.52, "lowest_empty": -2.09}, "HSE06-D3(BJ)": {"highest_filled": -7.22, "lowest_empty": -1.67}}}}, "precursor_on_the_clean_surfaces": {"Mo(110)": {"cell": "1.12 nm², 64 atoms before the gas, 3×3 k-points and 540 eV", "doubts": ["Some of these results are doubtful; see the notes after them."], "whole_molecule": {"held_by": "3 bonds between its N and the face's Mo, 3 bonds between its Mo and the face's Mo, 6 bonds between its C and the face's Mo and 5 bonds between its O and the face's Mo", "shortest_distances_Å": {"its N to the face's Mo": 2.09, "its Mo to the face's Mo": 2.8, "its C to the face's Mo": 2.18}, "its_most_stretched_bond": "N–O, by 24%", "bader_charge_of_the_bound_molecule_e": -2.99, "binding_energy_eV": {"r²SCAN+rVV10": -6.82, "rev-vdW-DF2": -6.15, "optB88-vdW": -5.97, "spread": "0.85 eV (12%)"}, "vibrations": "calculated", "desorption": {"log10_prefactor_per_second_at_250_C": 21.5, "log10_rate_constant_per_second": {"r²SCAN+rVV10": [-60.1, -44.5, -33.9], "rev-vdW-DF2": [-52.1, -38.0, -28.5], "optB88-vdW": [-50.0, -36.3, -27.0], "spread": [10.1, 8.2, 6.9]}}}, "fastest_reaction_by_r²SCAN+rVV10_at_250_C": {"equation": "Mo(MeCp)(CO)₂(NO) → O* + C₈H₇MoNO₂*", "doubts": ["Some of these results are doubtful; see the notes after them."], "sort": "scission of its N–O bond", "lengths_at_its_top_Å": {"N–O, parting": 1.6}, "bader_charge_of_the_gas's_atoms_at_its_end_e": -3.93, "barrier_eV": {"r²SCAN+rVV10": 0.05, "rev-vdW-DF2": 0.0, "optB88-vdW": -0.01, "spread": "0.06 eV"}, "reaction_energy_eV": {"r²SCAN+rVV10": -10.72, "rev-vdW-DF2": -9.84, "optB88-vdW": -9.71, "spread": "1.01 eV (9%)"}, "vibrations": "calculated", "log10_prefactor_per_second_at_250_C": 13.2, "notes_on_the_results": {"doubts": ["Its reaction energy is that of a lower form of the product, to which no way was calculated."]}}, "log10_rate_of_the_fastest_reaction_per_site_per_second": {"r²SCAN+rVV10": [4.2, 4.2, 4.1], "rev-vdW-DF2": [4.2, 4.2, 4.1], "optB88-vdW": [4.2, 4.2, 4.1], "spread": [0.0, 0.0, 0.0]}, "other_reactions": [{"equation": "Mo(MeCp)(CO)₂(NO) → Mo(MeCp)(CO)₂* + NO*", "doubts": ["Some of these results are doubtful; see the notes after them."], "r²SCAN+rVV10": {"reaction_energy_eV": -6.86}, "notes_on_the_results": {"doubts": ["Its reaction energy is that of a lower form of the product, to which no way was calculated."]}}], "notes_on_the_results": {"doubts": ["The bound molecule has a bond far longer than in the gas (N–O, by 24%), so it's only loosely called whole."]}}, "ZrO₂": {"cell": "1.33 nm², 126 atoms before the gas, 1×1 k-points and 540 eV", "whole_molecule": {"held_by": "1 bond between its O and the face's Zr and 1 hydrogen bond between its O and the face's H", "shortest_distances_Å": {"its O to the face's Zr": 2.52, "its O to the face's H": 1.96}, "bader_charge_of_the_bound_molecule_e": -0.01, "binding_energy_eV": {"r²SCAN+rVV10": -1.08, "rev-vdW-DF2": -0.82, "optB88-vdW": -1.08, "HSE06-D3(BJ)": -1.22, "ωB97M-V": -1.18, "spread": "0.40 eV (37%)"}, "vibrations": "calculated", "desorption": {"log10_prefactor_per_second_at_250_C": 18.9, "log10_rate_constant_per_second": {"r²SCAN+rVV10": [7.3, 9.6, 11.1], "rev-vdW-DF2": [10.5, 12.1, "at once"], "optB88-vdW": [7.4, 9.6, 11.1], "HSE06-D3(BJ)": [5.7, 8.2, 9.9], "ωB97M-V": [6.2, 8.6, 10.3], "spread": [4.8, 3.9, null]}}}, "fastest_reaction_by_r²SCAN+rVV10_at_250_C": {"equation": "O–H* + Mo(MeCp)(CO)₂(NO) → O–Mo(CO)₂(NO)* + MeCpH", "sort": "exchange of its MeCp with the face's O–H", "lengths_at_its_top_Å": {"O–H, parting": 1.4, "H–C, forming": 1.26, "Mo–O, forming": 2.04}, "barrier_eV": {"r²SCAN+rVV10": 1.06, "rev-vdW-DF2": 1.04, "optB88-vdW": 0.98, "HSE06-D3(BJ)": 1.13, "ωB97M-V": 1.6, "spread": "0.62 eV (58%)"}, "reaction_energy_with_the_by_product_in_the_gas_eV": {"r²SCAN+rVV10": 0.27, "rev-vdW-DF2": 0.33, "optB88-vdW": 0.15, "HSE06-D3(BJ)": 0.14, "ωB97M-V": 0.59, "spread": "0.45 eV (167%)"}, "desorption_barrier_of_the_by_product_eV": {"r²SCAN+rVV10": 0.47, "rev-vdW-DF2": 0.3, "optB88-vdW": 0.49, "HSE06-D3(BJ)": 0.44, "ωB97M-V": 0.48, "spread": "0.19 eV (40%)"}, "vibrations": "calculated and estimated", "log10_prefactor_per_second_at_250_C": 13.1}, "log10_rate_of_the_fastest_reaction_per_site_per_second": {"r²SCAN+rVV10": [-1.2, -1.3, -1.3], "rev-vdW-DF2": [-3.9, -3.5, -3.2], "optB88-vdW": [-0.2, -0.5, -0.7], "HSE06-D3(BJ)": [-0.1, -0.4, -0.7], "ωB97M-V": [1.3, 0.7, 0.3], "spread": [5.2, 4.2, 3.5]}, "other_reactions": [{"equation": "Mo(MeCp)(CO)₂(NO) → Mo(MeCp)(CO)(NO)* + CO", "doubts": ["Some of these results are doubtful; see the notes after them."], "r²SCAN+rVV10": {"reaction_energy_with_the_by_product_in_the_gas_eV": -0.19}, "notes_on_the_results": {"doubts": ["Another proposed path, which might be lower, came to nothing in DFT."]}}]}}, "co_reactant_on_the_clean_surface": {"Mo(110)": {"cell": "1.12 nm², 64 atoms before the gas, 3×3 k-points and 510 eV", "whole_molecule": {"held_by": "2 bonds between its H and the face's Mo", "shortest_distances_Å": {"its H to the face's Mo": 1.88}, "its_most_stretched_bond": "H–H, by 17%", "bader_charge_of_the_bound_molecule_e": -0.17, "binding_energy_eV": {"r²SCAN+rVV10": -0.5, "rev-vdW-DF2": -0.4, "optB88-vdW": -0.35, "spread": "0.15 eV (30%)"}, "vibrations": "calculated", "desorption": {"log10_prefactor_per_second_at_250_C": 14.5, "log10_rate_constant_per_second": {"r²SCAN+rVV10": [9.2, 10.2, 10.9], "rev-vdW-DF2": [10.3, 11.1, 11.7], "optB88-vdW": [10.9, 11.6, 12.1], "spread": [1.7, 1.4, 1.2]}}}, "fastest_reaction_by_r²SCAN+rVV10_at_250_C": {"equation": "H₂ → H* + H*", "sort": "scission of its H–H bond", "lengths_at_its_top_Å": {"H–H, parting": 1.06}, "bader_charge_of_the_gas's_atoms_at_its_end_e": -0.98, "barrier_eV": {"r²SCAN+rVV10": 0.05, "rev-vdW-DF2": 0.07, "optB88-vdW": 0.08, "spread": "0.03 eV"}, "top_eV": {"r²SCAN+rVV10": -0.45, "rev-vdW-DF2": -0.34, "optB88-vdW": -0.27, "spread": "0.18 eV (40%)"}, "reaction_energy_eV": {"r²SCAN+rVV10": -1.62, "rev-vdW-DF2": -1.41, "optB88-vdW": -1.33, "spread": "0.29 eV (18%)"}, "vibrations": "calculated"}, "log10_rate_of_the_fastest_reaction_per_site_per_second": {"r²SCAN+rVV10": [6.3, 6.2, 6.2], "rev-vdW-DF2": [6.3, 6.2, 6.1], "optB88-vdW": [6.2, 6.2, 6.1], "spread": [0.1, 0.0, 0.1]}}}, "co_reactant_on_what_the_precursor_leaves_at_250_C": {"ZrO₂": {"the_fragment": "It's the product of O–H* + Mo(MeCp)(CO)₂(NO) → O–Mo(CO)₂(NO)* + MeCpH. The fragment is taken as given. By r²SCAN+rVV10 at 250 °C and 10 Pa it forms at 10^-1.3 s⁻¹ for each site. An atom that is called the face's may be the fragment's.", "cell": "1.33 nm², 132 atoms before the gas, 1×1 k-points and 540 eV", "doubts": ["Some of these results are doubtful; see the notes after them."], "whole_molecule": {"held_by": "no bond or hydrogen bond, going by distances", "shortest_distances_Å": {"its H to the face's H": 2.44}, "bader_charge_of_the_bound_molecule_e": 0.0, "binding_energy_eV": {"r²SCAN+rVV10": -0.07, "rev-vdW-DF2": -0.06, "optB88-vdW": -0.09, "HSE06-D3(BJ)": -0.1, "ωB97M-V": -0.08, "spread": "0.04 eV"}, "vibrations": "calculated", "desorption": {"log10_prefactor_per_second_at_250_C": 12.0, "log10_rate_constant_per_second": {"r²SCAN+rVV10": [12.2, 12.2, 12.2], "rev-vdW-DF2": [12.3, 12.3, 12.2], "optB88-vdW": [12.0, 12.0, 12.0], "HSE06-D3(BJ)": [11.9, 12.0, 12.0], "ωB97M-V": [12.1, 12.1, 12.1], "spread": [0.4, 0.3, 0.2]}}}, "fastest_reaction_by_r²SCAN+rVV10_at_250_C": {"equation": "Mo(CO)₂(NO)* + H₂ → MoH(CO)₂(NO)* + H*, with that H on an atom that held the fragment", "doubts": ["Some of these results are doubtful; see the notes after them."], "sort": "scission of its H–H bond across the fragment's bond to the face", "lengths_at_its_top_Å": {"H–H, parting": 0.9, "H–O, forming": 1.46, "Mo–H, forming": 2.09}, "bader_charge_of_the_gas's_atoms_at_its_end_e": 0.05, "barrier_eV": {"r²SCAN+rVV10": 0.45, "rev-vdW-DF2": 0.56, "optB88-vdW": 0.6, "HSE06-D3(BJ)": 0.42, "ωB97M-V": 0.41, "spread": "0.19 eV (42%)"}, "top_eV": {"r²SCAN+rVV10": 0.38, "rev-vdW-DF2": 0.49, "optB88-vdW": 0.52, "HSE06-D3(BJ)": 0.32, "ωB97M-V": 0.33, "spread": "0.20 eV (53%)"}, "reaction_energy_eV": {"r²SCAN+rVV10": -0.92, "rev-vdW-DF2": -0.71, "optB88-vdW": -0.71, "HSE06-D3(BJ)": -1.13, "ωB97M-V": -1.2, "spread": "0.49 eV (53%)"}, "vibrations": "calculated", "log10_prefactor_per_second_at_250_C": 9.4, "notes_on_the_results": {"doubts": ["By r²SCAN+rVV10 at 250 °C its product mostly falls back, so its rate rests on the assumed further step, and would be higher if that is quicker."]}}, "log10_rate_of_the_fastest_reaction_per_site_per_second": {"r²SCAN+rVV10": [-1.8, -2.0, -3.1], "rev-vdW-DF2": [-3.2, -4.0, -4.2], "optB88-vdW": [-3.5, -4.0, -4.3], "HSE06-D3(BJ)": [-1.0, -0.3, -1.4], "ωB97M-V": [-1.2, -0.4, -0.9], "spread": [2.5, 3.7, 3.4]}, "other_reactions": [{"equation": "Mo(CO)₂(NO)* + H₂ → Mo(CO)(NO)(H₂)* + CO, with further changes of bonds, with the co-reactant's H–H bond parted", "r²SCAN+rVV10": {"top_eV": 0.9, "reaction_energy_with_the_by_product_in_the_gas_eV": 1.12}, "notes_on_the_results": {"doubts": ["Bonds other than its own changed too, and the energies include that."]}}], "notes_on_the_results": {"doubts": ["D3's coefficients for Mo switch near these structures, by a step of about 0.10 eV for each such atom, so HSE06-D3(BJ)'s values are less sure."]}}}, "comparison": {"about": "These are calculated steps on ideal slabs, and no forecast of whether or where a film grows, even where the methods agree. A rule that we built on such steps called 22 of 50 published cases of selective deposition rightly (44%), where always saying “no selectivity” gets 25. What follows comes from the same states as the rates above. The precursor's uptake is how often an empty site gains it for at least a second. Where the bound molecule stays that long, every collision is assumed to count, less any that a calculated saddle before that state turns back. Otherwise it's the collisions times the chance of its likeliest reaction that leaves its central atom there. It has a range where a product can fall back or carry that atom off, or where the whole molecule, if it ignored its neighbours, would fill most sites but leaves within a second, as the further step that uses that state up takes a second or no time. Where r²SCAN+rVV10 has a by-product leave within that second, its calculated exit is the further step, and gives no range.", "log10_of_the_precursor's_uptake_on_Mo(110)_over_that_on_ZrO₂": {"r²SCAN+rVV10": [5.4, 5.4, 5.5], "rev-vdW-DF2": [8.1, 7.7, 7.4], "optB88-vdW": [4.4, 4.6, 4.8], "spread": [3.7, 3.1, 2.6]}, "at_250_C": "By r²SCAN+rVV10, on Mo(110) the precursor binds by 6.8 eV and stays, and is assumed to be taken up at every collision, which is an upper limit, as any barrier on its way in is left out. On Mo(110) its bound state already has a bond far longer than in the gas, and so is partly reacted. On ZrO₂ the precursor is taken up by reacting (O–H* + Mo(MeCp)(CO)₂(NO) → O–Mo(CO)₂(NO)* + MeCpH), at about 10^-1 s⁻¹. Its calculated uptake is at least tenfold faster on Mo(110) by all 3 methods."}, "run_times": {"about": "Measured hours of all the calculations that this pair draws on, most of which other records share. A card is a GPU.", "programs": ["dft", "dft", "PET-MAD-S 1.6.0", "dft-python", "simple-dftd3 1.7"], "r²SCAN+rVV10": {"core_hours": 859.51}, "rev-vdW-DF2": {"core_hours": 40.11}, "optB88-vdW": {"core_hours": 65.34}, "HSE06-D3(BJ)": {"core_hours": 70.04, "card_hours": 0.01}, "ωB97M-V": {"core_hours": 366.04, "card_hours": 0.02}, "searches, and other runs": {"core_hours": 340.15, "card_hours": 0.23}}}